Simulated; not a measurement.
{"material": "amorphous SiO₂/largely crystalline HfO₂ with an oxide layer of 50% Po and 50% Y, at 3.6×10¹⁴ cations/cm²", "family": "thinner and thicker dipole layers between amorphous silica and largely crystalline hafnia", "design": {"dopant": "Y", "codopant": "Po", "share": 50, "cations": 4}, "added_cations_1e14_per_cm2": {"Po": 1.81, "Y": 1.81}, "method": "Learned potentials made this structure. NEP89 quenched the two films, and PET-MAD relaxed them, and then, with every mass set to 25 u, melted the middle of the stack at 5000 K, held it at 3200 K for 4.5 ps, cooled it to 1400 K in 9 ps and then to 100 K, and relaxed it. r²SCAN at 500 eV (PAW, Γ point, dipole correction) then relaxed it for up to 12 steps, towards 0.12 eV/Å. Atoms tagged 0 stayed where the potentials put them, and those tagged 2 moved as one body. The undoped stacks' and crystalline oxides' values were calculated beforehand in the DFT code, with the same PAW files. A threshold shift is the vacuum step of a blank, which is the same stack with a layer of HfO₂, less this stack's. The blank's layer has as many cations as this one. What HSE06 adds to the blank is taken from a blank with eight. No cell was tested for whether bonds still join the silica to the hafnia.", "check_against_measurements": "At this dose the method failed its check. With La, Al and Y, mean shifts from the blank were 0.165 V off, where predicting no shift gives 0.166, though the three came out in the measured order. From the stack with no layer, which wasn't the check's zero, they were 0.05 V off. The measured values were interpolated or scaled from other doses, and the other elements and quantities are unchecked at this one. No measured shift was compared for Po. Measured with Y alone, in other stacks: −0.14 V for 0.1 nm of its oxide, and −0.22 V for 0.7 nm (Zheng et al., IEEE Transactions on Electron Devices, 2022).", "limits": "There is no silicon channel, gate metal or fixed charge, and the layer was put at the interface by hand. The potentials have no explicit long-range electrostatics. PET-MAD's energies favour large dipoles more than r²SCAN's do, so it probably exaggerates differences between layers. The slab's free faces can set its gap. The melt's height is fixed by an assumed volume for each oxide, which the added thickness mostly repeats.", "note": "This is one small glass. Its step scatters from glass to glass by 0.6 to 1.2 V, depending on the layer, so only the mean of many is a prediction. A state's shares are as the DFT code divides it among the atoms, and another division would give other shares.", "zero_of_the_shifts": "The blank only adds HfO₂ to HfO₂, which should shift nothing, yet its vacuum step lies 0.21 ± 0.05 V from that of the stack with no layer, for an unknown cause. So the zero of these shifts is unsure by about that much, and those from the blank were mostly more negative than the measured ones.", "threshold_shift_of_all_cells_V": {"mean": -0.517, "standard_error": 0.073, "cells": 127, "mean_from_the_stack_with_no_layer": -0.297}, "r2SCAN": {"vacuum_step_hafnia_less_silica_eV": -1.121, "slab_gap_eV": 3.321, "highest_filled_state_shares": {"O": 0.95, "Si": 0.0, "Hf": 0.05, "Po": 0.0, "Y": 0.0}, "lowest_empty_state_shares": {"O": 0.47, "Si": 0.0, "Hf": 0.08, "Po": 0.44, "Y": 0.01}, "threshold_shift_V": 0.436, "largest_force_left_eV_per_angstrom": 0.098, "dopants": {"Po": {"effective_coordination_number": 3.64, "oxygen_bond_angstrom": 2.097, "share_of_its_oxygens_on_Si": 0.22, "share_of_its_oxygens_on_Hf": 0.67}, "Y": {"effective_coordination_number": 5.93, "oxygen_bond_angstrom": 2.309, "share_of_its_oxygens_on_Si": 0.58, "share_of_its_oxygens_on_Hf": 0.67}}, "Si_O_Si_bridges": 42, "oxygens_on_one_Si": 13, "O_O_bonds": 0}, "structure_from_the_learned_potentials": {"cell_angstrom": [10.5, 10.5, 28.0], "elements": "O O O Si O Si Si Si O O O O O O Si O Si Si O O O O O O Si O Si O O Si Si Si O Si O O O Si Si O O O O O O O O Si O O O Si O Si O O O O O O Si O Si O Si O Si O Si O Si O O O O O O O Hf O O O O O O Hf Hf Hf O Hf O Hf O O Hf O O O O O O O O O O Hf O O Hf O O O O Hf O Hf Hf O O O O Hf O Hf O O Hf O O O Hf Hf O O Hf Hf Hf Hf O Hf Hf O O Hf O O Po O O Y Y Po O O O", "tags": "10100011111111100111100011000101010111110011101110101110000000100111000011211211212212221111122212121121122211221111222221211221111121222221222111111111111", "positions_angstrom": [[7.168, 6.914, 11.07], [4.009, 0.845, 5.794], [1.645, 1.515, 12.136], [4.506, 9.771, 5.909], [3.148, 3.468, 6.261], [2.521, 4.906, 6.858], [3.271, 5.591, 9.854], [9.177, 2.936, 9.33], [4.032, 2.303, 12.77], [2.431, 7.003, 10.164], [8.642, 8.64, 12.644], [9.767, 0.547, 12.002], [2.716, 4.698, 11.154], [0.84, 6.087, 12.092], [4.325, 4.232, 17.944], [4.399, 2.02, 8.154], [7.486, 9.611, 6.1], [4.834, 1.156, 9.519], [3.742, 2.772, 17.433], [3.546, 0.96, 10.489], [0.706, 8.816, 11.76], [7.993, 0.663, 5.959], [10.472, 0.589, 6.343], [8.596, 8.468, 5.686], [4.903, 3.599, 13.106], [9.457, 4.553, 15.302], [9.773, 7.464, 6.242], [3.448, 8.718, 5.198], [9.188, 4.302, 8.371], [3.199, 1.064, 12.076], [3.411, 1.947, 6.856], [7.681, 7.306, 12.577], [0.634, 7.739, 5.352], [0.133, 1.921, 11.733], [2.069, 1.305, 7.515], [3.564, 10.171, 12.84], [4.065, 4.958, 13.409], [9.659, 9.473, 11.671], [2.5, 5.448, 12.642], [8.11, 3.15, 10.53], [2.666, 6.396, 6.15], [0.243, 10.16, 8.739], [8.974, 9.314, 10.181], [4.822, 5.665, 10.308], [1.654, 4.801, 13.915], [9.349, 5.873, 6.169], [5.641, 10.212, 9.525], [1.071, 7.337, 11.073], [10.413, 7.34, 9.994], [8.902, 1.745, 8.237], [5.862, 2.128, 10.241], [9.834, 4.478, 6.883], [4.896, 8.095, 11.356], [6.828, 2.662, 11.399], [0.008, 2.476, 10.182], [1.863, 9.152, 7.038], [10.144, 7.732, 7.819], [6.03, 9.548, 5.327], [9.42, 3.087, 6.077], [0.948, 4.583, 7.031], [9.185, 1.55, 6.637], [3.348, 5.159, 8.215], [5.674, 7.016, 10.443], [7.209, 9.273, 7.663], [2.166, 7.961, 5.923], [6.054, 3.966, 12.028], [10.044, 8.686, 9.117], [6.358, 7.548, 13.535], [1.078, 0.036, 7.399], [4.611, 9.432, 7.506], [5.838, 8.989, 8.461], [5.655, 7.423, 8.85], [3.437, 9.505, 17.304], [6.765, 6.698, 16.856], [1.684, 4.328, 22.75], [9.714, 6.278, 17.703], [1.35, 5.023, 16.891], [4.123, 0.819, 22.8], [9.794, 0.897, 17.587], [3.056, 4.54, 18.946], [1.719, 2.581, 20.793], [5.641, 4.156, 18.941], [1.683, 0.828, 22.746], [6.936, 7.822, 22.751], [5.881, 9.586, 17.214], [5.561, 4.322, 21.277], [0.312, 4.324, 21.275], [8.229, 6.071, 22.375], [7.013, 1.672, 12.671], [7.251, 2.646, 18.605], [0.818, 7.88, 19.214], [1.502, 6.027, 18.668], [0.446, 9.6, 17.138], [4.126, 4.321, 22.801], [5.56, 0.82, 21.278], [9.374, 0.824, 22.802], [8.235, 4.452, 18.554], [1.721, 9.572, 20.792], [8.411, 10.143, 16.837], [9.376, 4.323, 22.8], [3.017, 0.856, 18.819], [8.453, 8.164, 18.725], [9.692, 2.575, 20.985], [0.584, 0.746, 19.171], [8.454, 6.048, 13.232], [8.227, 9.57, 22.376], [9.697, 9.576, 20.987], [4.444, 2.57, 20.987], [7.269, 9.772, 18.628], [0.475, 4.212, 19.174], [6.971, 6.073, 20.791], [9.695, 6.073, 20.981], [5.761, 3.487, 14.541], [4.356, 8.385, 13.203], [8.7, 2.515, 17.066], [9.943, 4.179, 17.184], [8.226, 2.572, 22.377], [4.446, 9.57, 20.984], [6.972, 9.567, 20.794], [6.935, 4.325, 22.747], [1.685, 7.821, 22.744], [10.11, 4.872, 13.51], [1.722, 6.069, 20.788], [4.59, 0.77, 17.416], [5.012, 0.708, 15.221], [4.446, 6.07, 20.984], [0.31, 0.826, 21.277], [5.779, 0.867, 19.124], [4.503, 5.258, 16.697], [6.197, 2.162, 16.968], [1.866, 9.584, 18.636], [2.007, 2.628, 18.68], [9.377, 7.821, 22.797], [8.389, 0.949, 19.068], [0.312, 7.822, 21.272], [5.564, 7.82, 21.277], [2.976, 6.07, 22.373], [2.976, 2.572, 22.376], [4.126, 7.82, 22.801], [7.568, 6.385, 18.683], [2.977, 9.569, 22.375], [6.969, 2.571, 20.794], [6.932, 0.821, 22.747], [4.767, 7.882, 17.292], [2.895, 7.041, 13.04], [4.444, 7.514, 15.247], [6.737, 1.632, 14.928], [0.715, 2.4, 17.16], [10.071, 3.105, 12.692], [2.489, 6.212, 15.523], [6.032, 5.822, 15.045], [9.646, 8.049, 16.486], [5.795, 7.69, 19.106], [2.91, 7.13, 17.749], [0.674, 7.407, 15.354]]}, "structure_after_r2SCAN": {"cell_angstrom": [10.5, 10.5, 28.0], "elements": "O O O Si O Si Si Si O O O O O O Si O Si Si O O O O O O Si O Si O O Si Si Si O Si O O O Si Si O O O O O O O O Si O O O Si O Si O O O O O O Si O Si O Si O Si O Si O Si O O O O O O O Hf O O O O O O Hf Hf Hf O Hf O Hf O O Hf O O O O O O O O O O Hf O O Hf O O O O Hf O Hf Hf O O O O Hf O Hf O O Hf O O O Hf Hf O O Hf Hf Hf Hf O Hf Hf O O Hf O O Po O O Y Y Po O O O", "tags": "10100011111111100111100011000101010111110011101110101110000000100111000011211211212212221111122212121121122211221111222221211221111121222221222111111111111", "positions_angstrom": [[7.281, 6.912, 10.982], [4.009, 0.845, 5.794], [1.711, 1.516, 12.119], [4.506, 9.771, 5.909], [3.148, 3.468, 6.261], [2.521, 4.906, 6.858], [3.359, 5.582, 9.829], [9.224, 2.931, 9.315], [4.117, 2.244, 12.763], [2.573, 7.013, 10.16], [8.799, 8.584, 12.641], [9.848, 0.525, 11.974], [2.789, 4.652, 11.08], [0.944, 6.089, 12.037], [4.604, 4.139, 17.734], [4.399, 2.02, 8.154], [7.486, 9.611, 6.1], [4.87, 1.157, 9.493], [4.014, 2.69, 17.207], [3.6, 0.96, 10.476], [0.827, 8.826, 11.733], [7.993, 0.663, 5.959], [10.472, 0.589, 6.343], [8.596, 8.468, 5.686], [4.998, 3.532, 13.084], [9.567, 4.607, 15.193], [9.773, 7.464, 6.242], [3.448, 8.718, 5.198], [9.188, 4.302, 8.371], [3.256, 1.033, 12.06], [3.411, 1.947, 6.856], [7.798, 7.294, 12.489], [0.634, 7.739, 5.352], [0.204, 1.901, 11.692], [2.069, 1.305, 7.515], [3.596, 10.13, 12.807], [4.155, 4.889, 13.379], [9.771, 9.45, 11.656], [2.604, 5.399, 12.558], [8.184, 3.147, 10.524], [2.666, 6.396, 6.15], [0.243, 10.16, 8.739], [9.032, 9.25, 10.199], [4.913, 5.63, 10.293], [1.752, 4.706, 13.789], [9.349, 5.873, 6.169], [5.667, 10.21, 9.521], [1.214, 7.357, 11.051], [10.569, 7.341, 9.958], [8.902, 1.745, 8.237], [5.932, 2.142, 10.141], [9.834, 4.478, 6.883], [4.998, 8.079, 11.327], [6.884, 2.622, 11.324], [0.073, 2.462, 10.142], [1.863, 9.152, 7.038], [10.144, 7.732, 7.819], [6.03, 9.548, 5.327], [9.42, 3.087, 6.077], [0.948, 4.583, 7.031], [9.185, 1.55, 6.637], [3.348, 5.159, 8.215], [5.756, 6.989, 10.418], [7.209, 9.273, 7.663], [2.166, 7.961, 5.923], [6.123, 3.914, 11.983], [10.101, 8.672, 9.117], [6.487, 7.556, 13.43], [1.078, 0.036, 7.399], [4.611, 9.432, 7.506], [5.838, 8.989, 8.461], [5.655, 7.423, 8.85], [3.703, 9.398, 17.147], [7.078, 6.619, 16.656], [1.976, 4.258, 22.528], [9.996, 6.202, 17.548], [1.602, 4.921, 16.701], [4.415, 0.748, 22.578], [10.054, 0.823, 17.348], [3.336, 4.451, 18.731], [2.011, 2.511, 20.572], [5.918, 4.05, 18.726], [1.975, 0.758, 22.525], [7.227, 7.752, 22.529], [6.14, 9.493, 17.008], [5.852, 4.252, 21.055], [0.604, 4.254, 21.053], [8.52, 6.001, 22.153], [7.069, 1.576, 12.546], [7.525, 2.557, 18.394], [1.099, 7.817, 18.982], [1.781, 5.951, 18.462], [0.727, 9.538, 16.912], [4.417, 4.25, 22.579], [5.852, 0.75, 21.056], [9.665, 0.753, 22.581], [8.515, 4.363, 18.366], [2.013, 9.502, 20.571], [8.668, 10.062, 16.609], [9.668, 4.252, 22.578], [3.285, 0.794, 18.6], [8.756, 8.102, 18.529], [9.984, 2.505, 20.763], [0.855, 0.689, 18.939], [8.5, 5.995, 13.156], [8.519, 9.5, 22.154], [9.989, 9.506, 20.765], [4.736, 2.5, 20.765], [7.55, 9.691, 18.4], [0.752, 4.128, 18.963], [7.262, 6.003, 20.569], [9.987, 6.003, 20.759], [5.941, 3.409, 14.458], [4.471, 8.373, 13.166], [8.954, 2.438, 16.832], [10.194, 4.101, 17.01], [8.518, 2.502, 22.156], [4.737, 9.499, 20.763], [7.263, 9.497, 20.572], [7.227, 4.254, 22.525], [1.977, 7.751, 22.522], [10.226, 4.859, 13.406], [2.013, 5.999, 20.566], [4.85, 0.677, 17.222], [5.262, 0.559, 15.015], [4.737, 6.0, 20.762], [0.601, 0.756, 21.055], [6.06, 0.782, 18.908], [4.81, 5.171, 16.503], [6.458, 2.055, 16.768], [2.116, 9.534, 18.431], [2.272, 2.56, 18.449], [9.669, 7.751, 22.575], [8.675, 0.867, 18.846], [0.604, 7.752, 21.05], [5.855, 7.75, 21.056], [3.268, 6.0, 22.151], [3.267, 2.502, 22.154], [4.417, 7.75, 22.579], [7.882, 6.318, 18.485], [3.268, 9.499, 22.153], [7.261, 2.501, 20.572], [7.224, 0.751, 22.525], [5.036, 7.791, 17.112], [3.038, 6.98, 12.96], [4.662, 7.432, 15.106], [6.942, 1.543, 14.75], [0.969, 2.332, 16.936], [10.12, 3.07, 12.656], [2.781, 6.063, 15.358], [6.342, 5.755, 14.858], [9.965, 7.946, 16.318], [6.102, 7.604, 18.895], [3.204, 6.997, 17.547], [0.964, 7.299, 15.186]]}, "run_times": ["melt and quench of 2 cells with the learned potential PET-MAD, 64 runs (155 atoms): 2,011 to 4,575 s each on 4 vCPUs (AMD EPYC, Intel Xeon).", "r²SCAN relaxation, 128 runs (155 atoms): 317 to 1,698 s each on 16 vCPUs (AMD EPYC, Intel Xeon).", "HSE06 single point, 4 runs (155 atoms): 602 to 861 s each on 16 vCPUs (AMD EPYC)."]}